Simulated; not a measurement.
{"material": "amorphous Zn₀.₉Al₀.₁O₁.₀₅ on 4H-SiC", "family": "amorphous insulators on GaN and silicon carbide", "design": {"channel": "4H-SiC", "host": "Zn", "guest": "Al", "share": 0.1, "nitrogen": 0}, "what": "one periodic stack of amorphous Zn₀.₉Al₀.₁O₁.₀₅ and 4H-SiC(0001), with two interfaces", "formula": "Al6Zn57C120H24O78Si120", "method": "Quenched from the melt with the learned potential PET-MAD, and partly relaxed in r²SCAN with the channel's inner planes held. The barriers use this stack's line-up, HSE06 edges for the channel, and dielectric-dependent PBE0 edges for the vibrating glass. The channel is two mirrored halves, whose backs are capped with hydrogen and face each other across a gap.", "check_against_measurements": {"summary": "Barriers for holes were compared with 18 photoemission values from three groups, mostly of simple oxides on GaN. A change of insulator within one group's values was 0.63 eV off, against 1.03 eV for predicting no change, but among the metal oxides alone it was hardly better than predicting no change. Barriers for electrons failed the same check (1.6 eV off, no better than no change), and oxynitrides, the interface's own dipole and the other properties are unchecked.", "properties": {"barrier for holes": {"bar": "missed, with an error in a change of 0.63 eV, where 0.5 was allowed and predicting no change gives 1.03", "least_change_taken_as_resolved": "0.65 eV"}}, "failed": {"barrier for electrons": "an error in a change of 1.63 eV, against a bar of 0.50 and 1.60 for predicting no change"}}, "known_limit": "Against 12 measured cases on GaN and SiC, ten of this method's conduction edges were within about 0.8 eV, as often high as low. MgO's was about 3 eV too low, and that of an oxide of Al and Ti 1.5 eV too high. So a change in the barrier for electrons between insulators was no better than predicting none.", "caveats": ["By our own rule, a cell is partly crystallised if its cations' strongest Bragg peak is over half a perfect crystal's. Glassy ones have 0.15 to 0.4 of it, and some lie between.", "The hybrid's gaps of these glasses can miss those of real films by about 2 eV either way. Silica's is 9.9 eV against a measured 8.9 (Afanas'ev and Stesmans, 2000), and MgO's barriers on GaN are 2.3 eV for holes and 0.1 for electrons, against a measured 1.2 and 2.8 (Supardan and colleagues, 2019)."], "quench_ps": 14.4, "partly_crystallised": false, "strongest_bragg_peak_of_the_cations": 0.284, "barriers_ev": {"electrons": -1.86, "holes": 2.065}, "r2scan_gap_at_one_k_point_ev": 0.643, "largest_force_left_ev_angstrom": 0.079, "structure_from_learned_potential": {"lattice_angstrom": [[9.228, 5.328, 0.0], [-9.228, 5.328, 0.0], [0.0, 0.0, 47.332]], "sites_fractional": [["Si", 0.0006, 0.5, 0.5788], ["Si", 0.1637, 0.8342, 0.5778], ["Si", 0.9959, 0.9977, 0.581], ["Si", 0.167, 0.3347, 0.5798], ["Si", 0.3373, 0.6693, 0.5772], ["Si", 0.3321, 0.1665, 0.5789], ["Si", 0.4987, 0.5004, 0.5777], ["Si", 0.6645, 0.8354, 0.5795], ["Si", 0.499, 0.0002, 0.5781], ["Si", 0.666, 0.3352, 0.579], ["Si", 0.8324, 0.6661, 0.5799], ["Si", 0.8327, 0.1696, 0.5801], ["C", 0.1675, 0.6673, 0.5657], ["C", 0.3322, 0.0008, 0.5652], ["C", 0.1643, 0.1658, 0.5668], ["C", 0.3323, 0.5001, 0.5649], ["C", 0.5013, 0.8355, 0.5647], ["C", 0.4992, 0.3335, 0.5657], ["C", 0.667, 0.669, 0.5661], ["C", 0.8316, 0.0015, 0.567], ["C", 0.6664, 0.1686, 0.5659], ["C", 0.8335, 0.5005, 0.566], ["C", 0.9967, 0.833, 0.5657], ["C", 1.0, 0.3333, 0.5661], ["Si", 0.1666, 0.6666, 0.5257], ["Si", 0.333, 0.0003, 0.5256], ["Si", 0.1658, 0.1662, 0.5264], ["Si", 0.3328, 0.4997, 0.5255], ["Si", 0.5006, 0.8338, 0.5253], ["Si", 0.4998, 0.3331, 0.5258], ["Si", 0.6671, 0.6675, 0.526], ["Si", 0.8331, 0.0003, 0.5265], ["Si", 0.6669, 0.1672, 0.526], ["Si", 0.8333, 0.5001, 0.526], ["Si", 0.999, 0.8333, 0.526], ["Si", 0.9999, 0.333, 0.5261], ["C", 0.1667, 0.5, 0.5126], ["C", 0.3333, 0.8333, 0.5126], ["C", 0.1667, 1.0, 0.5126], ["C", 0.3333, 0.3333, 0.5126], ["C", 0.5, 0.6667, 0.5126], ["C", 0.5, 0.1667, 0.5126], ["C", 0.6667, 0.5, 0.5126], ["C", 0.8333, 0.8333, 0.5126], ["C", 0.6667, 1.0, 0.5126], ["C", 0.8333, 0.3333, 0.5126], ["C", 0.0, 0.6667, 0.5126], ["C", 0.0, 0.1667, 0.5126], ["Si", 0.1667, 0.5, 0.4726], ["Si", 0.3333, 0.8333, 0.4726], ["Si", 0.1667, 1.0, 0.4726], ["Si", 0.3333, 0.3333, 0.4726], ["Si", 0.5, 0.6667, 0.4726], ["Si", 0.5, 0.1667, 0.4726], ["Si", 0.6667, 0.5, 0.4726], ["Si", 0.8333, 0.8333, 0.4726], ["Si", 0.6667, 1.0, 0.4726], ["Si", 0.8333, 0.3333, 0.4726], ["Si", 0.0, 0.6667, 0.4726], ["Si", 0.0, 0.1667, 0.4726], ["C", 0.1667, 0.6667, 0.4593], ["C", 0.3333, 0.0, 0.4593], ["C", 0.1667, 0.1667, 0.4593], ["C", 0.3333, 0.5, 0.4593], ["C", 0.5, 0.8333, 0.4593], ["C", 0.5, 0.3333, 0.4593], ["C", 0.6667, 0.6667, 0.4593], ["C", 0.8333, 0.0, 0.4593], ["C", 0.6667, 0.1667, 0.4593], ["C", 0.8333, 0.5, 0.4593], ["C", 0.0, 0.8333, 0.4593], ["C", 0.0, 0.3333, 0.4593], ["Si", 0.1667, 0.6667, 0.4194], ["Si", 0.3333, 0.0, 0.4194], ["Si", 0.1667, 0.1667, 0.4194], ["Si", 0.3333, 0.5, 0.4194], ["Si", 0.5, 0.8333, 0.4194], ["Si", 0.5, 0.3333, 0.4194], ["Si", 0.6667, 0.6667, 0.4194], ["Si", 0.8333, 0.0, 0.4194], ["Si", 0.6667, 0.1667, 0.4194], ["Si", 0.8333, 0.5, 0.4194], ["Si", 0.0, 0.8333, 0.4194], ["Si", 0.0, 0.3333, 0.4194], ["C", 1.0, 0.5, 0.4062], ["C", 0.1667, 0.8333, 0.4062], ["C", 0.0, 0.0, 0.4062], ["C", 0.1667, 0.3333, 0.4062], ["C", 0.3333, 0.6667, 0.4062], ["C", 0.3333, 0.1667, 0.4062], ["C", 0.5, 0.5, 0.4062], ["C", 0.6667, 0.8333, 0.4062], ["C", 0.5, 1.0, 0.4062], ["C", 0.6667, 0.3333, 0.4062], ["C", 0.8333, 0.6667, 0.4062], ["C", 0.8333, 0.1667, 0.4062], ["Si", 1.0, 0.5, 0.3662], ["Si", 0.1667, 0.8333, 0.3662], ["Si", 0.0, 0.0, 0.3662], ["Si", 0.1667, 0.3333, 0.3662], ["Si", 0.3333, 0.6667, 0.3662], ["Si", 0.3333, 0.1667, 0.3662], ["Si", 0.5, 0.5, 0.3662], ["Si", 0.6667, 0.8333, 0.3662], ["Si", 0.5, 1.0, 0.3662], ["Si", 0.6667, 0.3333, 0.3662], ["Si", 0.8333, 0.6667, 0.3662], ["Si", 0.8333, 0.1667, 0.3662], ["C", 0.1667, 0.6667, 0.3529], ["C", 0.3333, 0.0, 0.3529], ["C", 0.1667, 0.1667, 0.3529], ["C", 0.3333, 0.5, 0.3529], ["C", 0.5, 0.8333, 0.3529], ["C", 0.5, 0.3333, 0.3529], ["C", 0.6667, 0.6667, 0.3529], ["C", 0.8333, 0.0, 0.3529], ["C", 0.6667, 0.1667, 0.3529], ["C", 0.8333, 0.5, 0.3529], ["C", 0.0, 0.8333, 0.3529], ["C", 0.0, 0.3333, 0.3529], ["H", 0.1667, 0.6667, 0.3303], ["H", 0.3333, 0.0, 0.3303], ["H", 0.1667, 0.1667, 0.3303], ["H", 0.3333, 0.5, 0.3303], ["H", 0.5, 0.8333, 0.3303], ["H", 0.5, 0.3333, 0.3303], ["H", 0.6667, 0.6667, 0.3303], ["H", 0.8333, 0.0, 0.3303], ["H", 0.6667, 0.1667, 0.3303], ["H", 0.8333, 0.5, 0.3303], ["H", 0.0, 0.8333, 0.3303], ["H", 0.0, 0.3333, 0.3303], ["Si", 0.9991, 0.499, 0.9998], ["Si", 0.164, 0.8312, 0.9994], ["Si", 0.0013, 0.0033, 0.9991], ["Si", 0.1701, 0.3387, 0.9991], ["Si", 0.3369, 0.67, 0.9988], ["Si", 0.3346, 0.1672, 0.0001], ["Si", 0.5015, 0.4987, 0.9978], ["Si", 0.6647, 0.8341, 0.0003], ["Si", 0.4976, 0.9997, 0.001], ["Si", 0.6694, 0.3333, 0.9985], ["Si", 0.8326, 0.6686, 0.9996], ["Si", 0.8351, 0.1639, 0.0002], ["C", 0.1662, 0.6658, 0.0128], ["C", 0.3302, 0.9985, 0.0135], ["C", 0.1676, 0.1699, 0.0125], ["C", 0.3368, 0.5018, 0.0124], ["C", 0.5004, 0.8347, 0.0138], ["C", 0.5029, 0.3338, 0.0125], ["C", 0.6654, 0.6664, 0.0124], ["C", 0.8338, 0.9988, 0.0137], ["C", 0.6684, 0.1673, 0.0128], ["C", 0.8336, 0.5016, 0.0127], ["C", 0.9994, 0.8348, 0.0127], ["C", 0.0009, 0.3334, 0.0129], ["Si", 0.1666, 0.6665, 0.0527], ["Si", 0.3325, 0.9995, 0.0532], ["Si", 0.1667, 0.1674, 0.0527], ["Si", 0.3342, 0.5002, 0.0525], ["Si", 0.4999, 0.8333, 0.0532], ["Si", 0.5008, 0.3337, 0.0526], ["Si", 0.6661, 0.6662, 0.0527], ["Si", 0.8335, 0.9997, 0.0532], ["Si", 0.6671, 0.1671, 0.0529], ["Si", 0.8333, 0.5003, 0.0528], ["Si", 0.9998, 0.8336, 0.0528], ["Si", 0.0004, 0.3335, 0.0529], ["C", 0.1667, 0.5, 0.0664], ["C", 0.3333, 0.8333, 0.0664], ["C", 0.1667, 1.0, 0.0664], ["C", 0.3333, 0.3333, 0.0664], ["C", 0.5, 0.6667, 0.0664], ["C", 0.5, 0.1667, 0.0664], ["C", 0.6667, 0.5, 0.0664], ["C", 0.8333, 0.8333, 0.0664], ["C", 0.6667, 1.0, 0.0664], ["C", 0.8333, 0.3333, 0.0664], ["C", 0.0, 0.6667, 0.0664], ["C", 0.0, 0.1667, 0.0664], ["Si", 0.1667, 0.5, 0.1064], ["Si", 0.3333, 0.8333, 0.1064], ["Si", 0.1667, 1.0, 0.1064], ["Si", 0.3333, 0.3333, 0.1064], ["Si", 0.5, 0.6667, 0.1064], ["Si", 0.5, 0.1667, 0.1064], ["Si", 0.6667, 0.5, 0.1064], ["Si", 0.8333, 0.8333, 0.1064], ["Si", 0.6667, 1.0, 0.1064], ["Si", 0.8333, 0.3333, 0.1064], ["Si", 0.0, 0.6667, 0.1064], ["Si", 0.0, 0.1667, 0.1064], ["C", 0.1667, 0.6667, 0.1197], ["C", 0.3333, 0.0, 0.1197], ["C", 0.1667, 0.1667, 0.1197], ["C", 0.3333, 0.5, 0.1197], ["C", 0.5, 0.8333, 0.1197], ["C", 0.5, 0.3333, 0.1197], ["C", 0.6667, 0.6667, 0.1197], ["C", 0.8333, 0.0, 0.1197], ["C", 0.6667, 0.1667, 0.1197], ["C", 0.8333, 0.5, 0.1197], ["C", 0.0, 0.8333, 0.1197], ["C", 0.0, 0.3333, 0.1197], ["Si", 0.1667, 0.6667, 0.1596], ["Si", 0.3333, 0.0, 0.1596], ["Si", 0.1667, 0.1667, 0.1596], ["Si", 0.3333, 0.5, 0.1596], ["Si", 0.5, 0.8333, 0.1596], ["Si", 0.5, 0.3333, 0.1596], ["Si", 0.6667, 0.6667, 0.1596], ["Si", 0.8333, 0.0, 0.1596], ["Si", 0.6667, 0.1667, 0.1596], ["Si", 0.8333, 0.5, 0.1596], ["Si", 0.0, 0.8333, 0.1596], ["Si", 0.0, 0.3333, 0.1596], ["C", 1.0, 0.5, 0.1728], ["C", 0.1667, 0.8333, 0.1728], ["C", 0.0, 0.0, 0.1728], ["C", 0.1667, 0.3333, 0.1728], ["C", 0.3333, 0.6667, 0.1728], ["C", 0.3333, 0.1667, 0.1728], ["C", 0.5, 0.5, 0.1728], ["C", 0.6667, 0.8333, 0.1728], ["C", 0.5, 1.0, 0.1728], ["C", 0.6667, 0.3333, 0.1728], ["C", 0.8333, 0.6667, 0.1728], ["C", 0.8333, 0.1667, 0.1728], ["Si", 1.0, 0.5, 0.2128], ["Si", 0.1667, 0.8333, 0.2128], ["Si", 0.0, 0.0, 0.2128], ["Si", 0.1667, 0.3333, 0.2128], ["Si", 0.3333, 0.6667, 0.2128], ["Si", 0.3333, 0.1667, 0.2128], ["Si", 0.5, 0.5, 0.2128], ["Si", 0.6667, 0.8333, 0.2128], ["Si", 0.5, 1.0, 0.2128], ["Si", 0.6667, 0.3333, 0.2128], ["Si", 0.8333, 0.6667, 0.2128], ["Si", 0.8333, 0.1667, 0.2128], ["C", 0.1667, 0.6667, 0.2261], ["C", 0.3333, 0.0, 0.2261], ["C", 0.1667, 0.1667, 0.2261], ["C", 0.3333, 0.5, 0.2261], ["C", 0.5, 0.8333, 0.2261], ["C", 0.5, 0.3333, 0.2261], ["C", 0.6667, 0.6667, 0.2261], ["C", 0.8333, 0.0, 0.2261], ["C", 0.6667, 0.1667, 0.2261], ["C", 0.8333, 0.5, 0.2261], ["C", 0.0, 0.8333, 0.2261], ["C", 0.0, 0.3333, 0.2261], ["H", 0.1667, 0.6667, 0.2487], ["H", 0.3333, 0.0, 0.2487], ["H", 0.1667, 0.1667, 0.2487], ["H", 0.3333, 0.5, 0.2487], ["H", 0.5, 0.8333, 0.2487], ["H", 0.5, 0.3333, 0.2487], ["H", 0.6667, 0.6667, 0.2487], ["H", 0.8333, 0.0, 0.2487], ["H", 0.6667, 0.1667, 0.2487], ["H", 0.8333, 0.5, 0.2487], ["H", 0.0, 0.8333, 0.2487], ["H", 0.0, 0.3333, 0.2487], ["O", 0.5245, 0.614, 0.782], ["Zn", 0.1793, 0.5132, 0.6342], ["O", 0.3829, 0.2703, 0.803], ["O", 0.4955, 0.5054, 0.6122], ["Zn", 0.9871, 0.844, 0.7915], ["O", 0.4519, 0.1178, 0.7085], ["Zn", 0.3859, 0.6666, 0.8552], ["Zn", 0.4741, 0.2445, 0.8391], ["Zn", 0.7906, 0.0246, 0.7175], ["O", 0.654, 0.9178, 0.7497], ["O", 0.3302, 0.9789, 0.66], ["O", 0.713, 0.1195, 0.8102], ["O", 0.3354, 0.1679, 0.6138], ["O", 0.1113, 0.3287, 0.7613], ["Zn", 0.3224, 0.8331, 0.6321], ["Zn", 0.5085, 0.5312, 0.6835], ["Al", 0.4798, 0.0166, 0.6824], ["O", 0.9974, 0.0086, 0.9644], ["O", 0.4899, 0.9985, 0.9667], ["Al", 0.2346, 0.8207, 0.8275], ["O", 0.6664, 0.1137, 0.9166], ["O", 0.5906, 0.1707, 0.8565], ["O", 0.818, 0.9037, 0.908], ["O", 0.0102, 0.84, 0.6628], ["Zn", 0.312, 0.9926, 0.7404], ["Zn", 0.8189, 0.2961, 0.9422], ["Zn", 0.8913, 0.7658, 0.897], ["Zn", 0.7655, 0.6141, 0.8306], ["Zn", 0.227, 0.8128, 0.8947], ["Zn", 0.9865, 0.4741, 0.8927], ["O", 0.4998, 0.812, 0.8248], ["Zn", 0.6265, 0.2449, 0.7299], ["Zn", 0.2962, 0.6389, 0.6864], ["O", 0.2423, 0.7347, 0.8586], ["Zn", 0.2667, 0.4598, 0.7359], ["Zn", 0.645, 0.0741, 0.7706], ["O", 0.0038, 0.4986, 0.6136], ["O", 0.3635, 0.5513, 0.6569], ["O", 0.3359, 0.163, 0.9658], ["O", 0.1359, 0.4811, 0.7061], ["O", 0.324, 0.684, 0.7529], ["O", 0.5062, 0.638, 0.8803], ["O", 0.4942, 0.3599, 0.6646], ["Zn", 0.4452, 0.4776, 0.8131], ["O", 0.9946, 0.4927, 0.9647], ["Zn", 0.0341, 0.1837, 0.9404], ["O", 0.7089, 0.9981, 0.8592], ["O", 0.8379, 0.1543, 0.9655], ["O", 0.9876, 0.987, 0.6153], ["Zn", 0.6818, 0.8136, 0.875], ["Zn", 0.4431, 0.288, 0.7639], ["Zn", 0.0034, 0.6618, 0.9434], ["Al", 0.2365, 0.0998, 0.8946], ["Zn", 0.6808, 0.4994, 0.6435], ["Zn", 0.4885, 0.786, 0.7283], ["Zn", 0.1409, 0.6664, 0.7516], ["O", 0.8671, 0.9296, 0.7969], ["Zn", 0.8381, 0.8363, 0.6463], ["Al", 0.5642, 0.0005, 0.8353], ["O", 0.118, 0.8962, 0.8254], ["Zn", 0.9641, 0.3454, 0.7442], ["O", 0.8559, 0.5859, 0.9119], ["Zn", 0.6384, 0.9844, 0.947], ["O", 0.8763, 0.6361, 0.7987], ["O", 0.1893, 0.6829, 0.8016], ["O", 0.6852, 0.3388, 0.9637], ["O", 0.9536, 0.4308, 0.8521], ["Zn", 0.5506, 0.1831, 0.8995], ["O", 0.9507, 0.5226, 0.7391], ["Zn", 0.8395, 0.0372, 0.825], ["Zn", 0.3221, 0.3293, 0.6388], ["O", 0.631, 0.1313, 0.6614], ["O", 0.9817, 0.0366, 0.7222], ["O", 0.1511, 0.996, 0.7671], ["O", 0.4502, 0.8457, 0.6925], ["Zn", 0.1847, 0.5326, 0.9454], ["O", 0.1594, 0.8335, 0.6122], ["O", 0.0934, 0.9235, 0.8837], ["O", 0.8296, 0.1776, 0.6148], ["O", 0.3169, 0.2802, 0.7329], ["Zn", 0.3559, 0.229, 0.6954], ["O", 0.8401, 0.7809, 0.8554], ["O", 0.3178, 0.2138, 0.8648], ["Zn", 0.8288, 0.847, 0.9469], ["O", 0.1755, 0.3512, 0.9639], ["Zn", 0.5132, 0.4634, 0.8812], ["O", 0.1711, 0.6728, 0.6587], ["Zn", 0.6764, 0.4884, 0.9398], ["O", 0.8301, 0.6577, 0.6145], ["Zn", 0.0173, 0.0768, 0.6816], ["Zn", 0.1933, 0.277, 0.8472], ["Zn", 0.1596, 0.0059, 0.6376], ["Al", 0.019, 0.9334, 0.8507], ["Zn", 0.7153, 0.0244, 0.6425], ["Zn", 0.4996, 0.1641, 0.6348], ["Zn", 0.1619, 0.8285, 0.6832], ["O", 0.2017, 0.1697, 0.6666], ["Zn", 0.7077, 0.8037, 0.7753], ["Zn", 0.7817, 0.2766, 0.8409], ["O", 0.8317, 0.674, 0.9642], ["O", 0.1581, 0.8292, 0.9645], ["Zn", 0.3573, 0.3227, 0.9418], ["O", 0.5797, 0.465, 0.8415], ["O", 0.9549, 0.293, 0.9122], ["O", 0.1767, 0.3473, 0.6143], ["O", 0.5309, 0.3527, 0.9106], ["Zn", 0.5867, 0.57, 0.7443], ["O", 0.6309, 0.4119, 0.7464], ["O", 0.6639, 0.8395, 0.9655], ["Zn", 0.1147, 0.5219, 0.8276], ["O", 0.4627, 0.5894, 0.7176], ["Zn", 0.1213, 0.1581, 0.7524], ["O", 0.3426, 0.02, 0.9071], ["O", 0.1471, 0.8251, 0.7236], ["O", 0.476, 0.1041, 0.7648], ["O", 0.508, 0.4884, 0.963], ["O", 0.3565, 0.6777, 0.6122], ["Zn", 0.9932, 0.6653, 0.6383], ["Zn", 0.3007, 0.0615, 0.7973], ["O", 0.6631, 0.3371, 0.6141], ["O", 0.6488, 0.8292, 0.6148], ["Zn", 0.328, 0.9955, 0.9482], ["Zn", 0.825, 0.3315, 0.6371], ["O", 0.3431, 0.6764, 0.9651], ["O", 0.3955, 0.9872, 0.822], ["O", 0.1948, 0.2014, 0.917], ["O", 0.7972, 0.7226, 0.7462], ["Zn", 0.9736, 0.5026, 0.6955], ["O", 0.7745, 0.1941, 0.7334], ["Zn", 0.8192, 0.5551, 0.7623], ["Al", 0.5108, 0.6568, 0.6321], ["Zn", 0.9831, 0.8597, 0.732], ["O", 0.0192, 0.0979, 0.8463], ["Zn", 0.3971, 0.7113, 0.791], ["O", 0.495, 0.995, 0.6124], ["O", 0.1379, 0.6304, 0.9145], ["O", 0.2708, 0.4702, 0.8332], ["Zn", 0.8166, 0.1006, 0.8948], ["O", 0.8153, 0.9913, 0.6735], ["O", 0.6506, 0.6678, 0.6562], ["O", 0.8531, 0.482, 0.6637]]}, "structure_after_r2scan": {"lattice_angstrom": [[9.228, 5.328, 0.0], [-9.228, 5.328, 0.0], [0.0, 0.0, 47.332]], "sites_fractional": [["Si", 0.0, 0.4987, 0.5786], ["Si", 0.1629, 0.8334, 0.5779], ["Si", 0.9953, 0.9971, 0.5806], ["Si", 0.1665, 0.3335, 0.5799], ["Si", 0.337, 0.6686, 0.5771], ["Si", 0.3317, 0.1656, 0.5789], ["Si", 0.4981, 0.4992, 0.5777], ["Si", 0.6642, 0.834, 0.5794], ["Si", 0.4988, 0.9991, 0.5781], ["Si", 0.665, 0.334, 0.5789], ["Si", 0.8321, 0.6652, 0.5796], ["Si", 0.832, 0.1679, 0.5802], ["C", 0.1671, 0.6668, 0.5659], ["C", 0.3318, 0.9998, 0.5655], ["C", 0.164, 0.1651, 0.5669], ["C", 0.3318, 0.4992, 0.5651], ["C", 0.5011, 0.8347, 0.5647], ["C", 0.4985, 0.3326, 0.5657], ["C", 0.6665, 0.6676, 0.5662], ["C", 0.831, 0.0005, 0.567], ["C", 0.666, 0.1677, 0.5661], ["C", 0.8329, 0.4995, 0.5661], ["C", 0.9964, 0.8324, 0.5657], ["C", 0.9995, 0.3321, 0.5662], ["Si", 0.1666, 0.6665, 0.5257], ["Si", 0.3329, 0.0001, 0.5257], ["Si", 0.1659, 0.1661, 0.5264], ["Si", 0.3327, 0.4995, 0.5255], ["Si", 0.5006, 0.8337, 0.5253], ["Si", 0.4997, 0.3329, 0.5257], ["Si", 0.667, 0.6673, 0.526], ["Si", 0.8328, 0.0001, 0.5264], ["Si", 0.6668, 0.167, 0.526], ["Si", 0.8332, 0.4998, 0.5259], ["Si", 0.999, 0.8332, 0.5259], ["Si", 0.9998, 0.3327, 0.5261], ["C", 0.1667, 0.5, 0.5126], ["C", 0.3333, 0.8333, 0.5126], ["C", 0.1667, 1.0, 0.5126], ["C", 0.3333, 0.3333, 0.5126], ["C", 0.5, 0.6667, 0.5126], ["C", 0.5, 0.1667, 0.5126], ["C", 0.6667, 0.5, 0.5126], ["C", 0.8333, 0.8333, 0.5126], ["C", 0.6667, 1.0, 0.5126], ["C", 0.8333, 0.3333, 0.5126], ["C", 0.0, 0.6667, 0.5126], ["C", 0.0, 0.1667, 0.5126], ["Si", 0.1667, 0.5, 0.4726], ["Si", 0.3333, 0.8333, 0.4726], ["Si", 0.1667, 1.0, 0.4726], ["Si", 0.3333, 0.3333, 0.4726], ["Si", 0.5, 0.6667, 0.4726], ["Si", 0.5, 0.1667, 0.4726], ["Si", 0.6667, 0.5, 0.4726], ["Si", 0.8333, 0.8333, 0.4726], ["Si", 0.6667, 1.0, 0.4726], ["Si", 0.8333, 0.3333, 0.4726], ["Si", 0.0, 0.6667, 0.4726], ["Si", 0.0, 0.1667, 0.4726], ["C", 0.1667, 0.6667, 0.4593], ["C", 0.3333, 0.0, 0.4593], ["C", 0.1667, 0.1667, 0.4593], ["C", 0.3333, 0.5, 0.4593], ["C", 0.5, 0.8333, 0.4593], ["C", 0.5, 0.3333, 0.4593], ["C", 0.6667, 0.6667, 0.4593], ["C", 0.8333, 0.0, 0.4593], ["C", 0.6667, 0.1667, 0.4593], ["C", 0.8333, 0.5, 0.4593], ["C", 0.0, 0.8333, 0.4593], ["C", 0.0, 0.3333, 0.4593], ["Si", 0.1667, 0.6667, 0.4194], ["Si", 0.3333, 0.0, 0.4194], ["Si", 0.1667, 0.1667, 0.4194], ["Si", 0.3333, 0.5, 0.4194], ["Si", 0.5, 0.8333, 0.4194], ["Si", 0.5, 0.3333, 0.4194], ["Si", 0.6667, 0.6667, 0.4194], ["Si", 0.8333, 0.0, 0.4194], ["Si", 0.6667, 0.1667, 0.4194], ["Si", 0.8333, 0.5, 0.4194], ["Si", 0.0, 0.8333, 0.4194], ["Si", 0.0, 0.3333, 0.4194], ["C", 1.0, 0.5, 0.4062], ["C", 0.1667, 0.8333, 0.4062], ["C", 0.0, 0.0, 0.4062], ["C", 0.1667, 0.3333, 0.4062], ["C", 0.3333, 0.6667, 0.4062], ["C", 0.3333, 0.1667, 0.4062], ["C", 0.5, 0.5, 0.4062], ["C", 0.6667, 0.8333, 0.4062], ["C", 0.5, 1.0, 0.4062], ["C", 0.6667, 0.3333, 0.4062], ["C", 0.8333, 0.6667, 0.4062], ["C", 0.8333, 0.1667, 0.4062], ["Si", 1.0, 0.5, 0.3662], ["Si", 0.1667, 0.8333, 0.3662], ["Si", 0.0, 0.0, 0.3662], ["Si", 0.1667, 0.3333, 0.3662], ["Si", 0.3333, 0.6667, 0.3662], ["Si", 0.3333, 0.1667, 0.3662], ["Si", 0.5, 0.5, 0.3662], ["Si", 0.6667, 0.8333, 0.3662], ["Si", 0.5, 1.0, 0.3662], ["Si", 0.6667, 0.3333, 0.3662], ["Si", 0.8333, 0.6667, 0.3662], ["Si", 0.8333, 0.1667, 0.3662], ["C", 0.1667, 0.6667, 0.3529], ["C", 0.3333, 0.0, 0.3529], ["C", 0.1667, 0.1667, 0.3529], ["C", 0.3333, 0.5, 0.3529], ["C", 0.5, 0.8333, 0.3529], ["C", 0.5, 0.3333, 0.3529], ["C", 0.6667, 0.6667, 0.3529], ["C", 0.8333, 0.0, 0.3529], ["C", 0.6667, 0.1667, 0.3529], ["C", 0.8333, 0.5, 0.3529], ["C", 0.0, 0.8333, 0.3529], ["C", 0.0, 0.3333, 0.3529], ["H", 0.1667, 0.6667, 0.3303], ["H", 0.3333, 0.0, 0.3303], ["H", 0.1667, 0.1667, 0.3303], ["H", 0.3333, 0.5, 0.3303], ["H", 0.5, 0.8333, 0.3303], ["H", 0.5, 0.3333, 0.3303], ["H", 0.6667, 0.6667, 0.3303], ["H", 0.8333, 0.0, 0.3303], ["H", 0.6667, 0.1667, 0.3303], ["H", 0.8333, 0.5, 0.3303], ["H", 0.0, 0.8333, 0.3303], ["H", 0.0, 0.3333, 0.3303], ["Si", 0.9993, 0.498, 0.0004], ["Si", 0.1645, 0.8308, 0.9999], ["Si", 0.0017, 0.0023, 0.9997], ["Si", 0.1703, 0.3377, 0.9997], ["Si", 0.3374, 0.6695, 0.9992], ["Si", 0.3348, 0.1669, 0.0006], ["Si", 0.5017, 0.4983, 0.9983], ["Si", 0.665, 0.8331, 0.0007], ["Si", 0.4986, 0.9993, 0.0014], ["Si", 0.6697, 0.3321, 0.9991], ["Si", 0.833, 0.6674, 0.0], ["Si", 0.8355, 0.1629, 0.0007], ["C", 0.1667, 0.6653, 0.0129], ["C", 0.331, 0.9983, 0.0136], ["C", 0.1679, 0.1692, 0.0128], ["C", 0.337, 0.5014, 0.0126], ["C", 0.5008, 0.8342, 0.0139], ["C", 0.5031, 0.3333, 0.0127], ["C", 0.6659, 0.6657, 0.0126], ["C", 0.8342, 0.9979, 0.0139], ["C", 0.6689, 0.1665, 0.0131], ["C", 0.8338, 0.5008, 0.0129], ["C", 0.9996, 0.8338, 0.0129], ["C", 0.0011, 0.3326, 0.0131], ["Si", 0.1666, 0.6664, 0.0529], ["Si", 0.3325, 0.9993, 0.0533], ["Si", 0.1667, 0.1673, 0.0529], ["Si", 0.3342, 0.5001, 0.0527], ["Si", 0.5, 0.8332, 0.0533], ["Si", 0.5008, 0.3336, 0.0528], ["Si", 0.6661, 0.6661, 0.0528], ["Si", 0.8334, 0.9995, 0.0533], ["Si", 0.6671, 0.1668, 0.0531], ["Si", 0.8333, 0.5002, 0.053], ["Si", 0.9997, 0.8334, 0.053], ["Si", 0.0004, 0.3332, 0.0531], ["C", 0.1667, 0.5, 0.0664], ["C", 0.3333, 0.8333, 0.0664], ["C", 0.1667, 1.0, 0.0664], ["C", 0.3333, 0.3333, 0.0664], ["C", 0.5, 0.6667, 0.0664], ["C", 0.5, 0.1667, 0.0664], ["C", 0.6667, 0.5, 0.0664], ["C", 0.8333, 0.8333, 0.0664], ["C", 0.6667, 1.0, 0.0664], ["C", 0.8333, 0.3333, 0.0664], ["C", 0.0, 0.6667, 0.0664], ["C", 0.0, 0.1667, 0.0664], ["Si", 0.1667, 0.5, 0.1064], ["Si", 0.3333, 0.8333, 0.1064], ["Si", 0.1667, 1.0, 0.1064], ["Si", 0.3333, 0.3333, 0.1064], ["Si", 0.5, 0.6667, 0.1064], ["Si", 0.5, 0.1667, 0.1064], ["Si", 0.6667, 0.5, 0.1064], ["Si", 0.8333, 0.8333, 0.1064], ["Si", 0.6667, 1.0, 0.1064], ["Si", 0.8333, 0.3333, 0.1064], ["Si", 0.0, 0.6667, 0.1064], ["Si", 0.0, 0.1667, 0.1064], ["C", 0.1667, 0.6667, 0.1197], ["C", 0.3333, 0.0, 0.1197], ["C", 0.1667, 0.1667, 0.1197], ["C", 0.3333, 0.5, 0.1197], ["C", 0.5, 0.8333, 0.1197], ["C", 0.5, 0.3333, 0.1197], ["C", 0.6667, 0.6667, 0.1197], ["C", 0.8333, 0.0, 0.1197], ["C", 0.6667, 0.1667, 0.1197], ["C", 0.8333, 0.5, 0.1197], ["C", 0.0, 0.8333, 0.1197], ["C", 0.0, 0.3333, 0.1197], ["Si", 0.1667, 0.6667, 0.1596], ["Si", 0.3333, 0.0, 0.1596], ["Si", 0.1667, 0.1667, 0.1596], ["Si", 0.3333, 0.5, 0.1596], ["Si", 0.5, 0.8333, 0.1596], ["Si", 0.5, 0.3333, 0.1596], ["Si", 0.6667, 0.6667, 0.1596], ["Si", 0.8333, 0.0, 0.1596], ["Si", 0.6667, 0.1667, 0.1596], ["Si", 0.8333, 0.5, 0.1596], ["Si", 0.0, 0.8333, 0.1596], ["Si", 0.0, 0.3333, 0.1596], ["C", 1.0, 0.5, 0.1728], ["C", 0.1667, 0.8333, 0.1728], ["C", 0.0, 0.0, 0.1728], ["C", 0.1667, 0.3333, 0.1728], ["C", 0.3333, 0.6667, 0.1728], ["C", 0.3333, 0.1667, 0.1728], ["C", 0.5, 0.5, 0.1728], ["C", 0.6667, 0.8333, 0.1728], ["C", 0.5, 1.0, 0.1728], ["C", 0.6667, 0.3333, 0.1728], ["C", 0.8333, 0.6667, 0.1728], ["C", 0.8333, 0.1667, 0.1728], ["Si", 1.0, 0.5, 0.2128], ["Si", 0.1667, 0.8333, 0.2128], ["Si", 0.0, 0.0, 0.2128], ["Si", 0.1667, 0.3333, 0.2128], ["Si", 0.3333, 0.6667, 0.2128], ["Si", 0.3333, 0.1667, 0.2128], ["Si", 0.5, 0.5, 0.2128], ["Si", 0.6667, 0.8333, 0.2128], ["Si", 0.5, 1.0, 0.2128], ["Si", 0.6667, 0.3333, 0.2128], ["Si", 0.8333, 0.6667, 0.2128], ["Si", 0.8333, 0.1667, 0.2128], ["C", 0.1667, 0.6667, 0.2261], ["C", 0.3333, 0.0, 0.2261], ["C", 0.1667, 0.1667, 0.2261], ["C", 0.3333, 0.5, 0.2261], ["C", 0.5, 0.8333, 0.2261], ["C", 0.5, 0.3333, 0.2261], ["C", 0.6667, 0.6667, 0.2261], ["C", 0.8333, 0.0, 0.2261], ["C", 0.6667, 0.1667, 0.2261], ["C", 0.8333, 0.5, 0.2261], ["C", 0.0, 0.8333, 0.2261], ["C", 0.0, 0.3333, 0.2261], ["H", 0.1667, 0.6667, 0.2487], ["H", 0.3333, 0.0, 0.2487], ["H", 0.1667, 0.1667, 0.2487], ["H", 0.3333, 0.5, 0.2487], ["H", 0.5, 0.8333, 0.2487], ["H", 0.5, 0.3333, 0.2487], ["H", 0.6667, 0.6667, 0.2487], ["H", 0.8333, 0.0, 0.2487], ["H", 0.6667, 0.1667, 0.2487], ["H", 0.8333, 0.5, 0.2487], ["H", 0.0, 0.8333, 0.2487], ["H", 0.0, 0.3333, 0.2487], ["O", 0.5246, 0.6054, 0.7824], ["Zn", 0.1799, 0.5123, 0.6332], ["O", 0.3812, 0.2596, 0.8042], ["O", 0.4951, 0.5028, 0.6124], ["Zn", 0.993, 0.8319, 0.7922], ["O", 0.4464, 0.1117, 0.7091], ["Zn", 0.4015, 0.6681, 0.8551], ["Zn", 0.4797, 0.2354, 0.8398], ["Zn", 0.7853, 0.013, 0.7174], ["O", 0.6544, 0.9061, 0.7508], ["O", 0.3315, 0.9756, 0.66], ["O", 0.7213, 0.1182, 0.8104], ["O", 0.3348, 0.1661, 0.6141], ["O", 0.1082, 0.3178, 0.7603], ["Zn", 0.3224, 0.8323, 0.6312], ["Zn", 0.5088, 0.5319, 0.6835], ["Al", 0.4792, 0.0148, 0.6828], ["O", 0.9989, 0.0064, 0.9649], ["O", 0.4924, 0.9989, 0.967], ["Al", 0.2477, 0.8201, 0.8303], ["O", 0.6672, 0.1071, 0.9168], ["O", 0.6028, 0.1702, 0.8573], ["O", 0.8266, 0.8988, 0.9088], ["O", 0.0058, 0.8461, 0.6633], ["Zn", 0.3065, 0.9823, 0.7402], ["Zn", 0.8215, 0.2958, 0.9433], ["Zn", 0.902, 0.7639, 0.8977], ["Zn", 0.774, 0.61, 0.8314], ["Zn", 0.243, 0.8155, 0.8974], ["Zn", 0.9838, 0.4788, 0.8944], ["O", 0.5131, 0.8136, 0.8243], ["Zn", 0.6194, 0.2346, 0.7312], ["Zn", 0.3004, 0.6469, 0.6849], ["O", 0.2666, 0.7439, 0.8617], ["Zn", 0.2689, 0.4529, 0.7365], ["Zn", 0.6436, 0.0628, 0.7714], ["O", 0.0029, 0.497, 0.6136], ["O", 0.3641, 0.5524, 0.6573], ["O", 0.3361, 0.1639, 0.9662], ["O", 0.1433, 0.5025, 0.7074], ["O", 0.3215, 0.673, 0.7537], ["O", 0.5181, 0.636, 0.8804], ["O", 0.4898, 0.3575, 0.6652], ["Zn", 0.4535, 0.4714, 0.8138], ["O", 0.9946, 0.4904, 0.9651], ["Zn", 0.0356, 0.1795, 0.9414], ["O", 0.7182, 0.9964, 0.8598], ["O", 0.8393, 0.1527, 0.9658], ["O", 0.9858, 0.9857, 0.615], ["Zn", 0.6936, 0.8131, 0.8763], ["Zn", 0.438, 0.2781, 0.7651], ["Zn", 0.0062, 0.6607, 0.9445], ["Al", 0.2413, 0.0993, 0.8956], ["Zn", 0.6718, 0.4932, 0.6422], ["Zn", 0.4875, 0.777, 0.7294], ["Zn", 0.1438, 0.643, 0.7401], ["O", 0.8708, 0.9159, 0.798], ["Zn", 0.8342, 0.8261, 0.6417], ["Al", 0.5751, 0.0003, 0.8359], ["O", 0.1262, 0.8898, 0.8262], ["Zn", 0.9536, 0.3283, 0.7458], ["O", 0.862, 0.5811, 0.9119], ["Zn", 0.6397, 0.9819, 0.9477], ["O", 0.8843, 0.6246, 0.7997], ["O", 0.2055, 0.6799, 0.8061], ["O", 0.6857, 0.3363, 0.9642], ["O", 0.9595, 0.4305, 0.8535], ["Zn", 0.5564, 0.1836, 0.9008], ["O", 0.9376, 0.5017, 0.7378], ["Zn", 0.8453, 0.0301, 0.8251], ["Zn", 0.3174, 0.3228, 0.6391], ["O", 0.6302, 0.1301, 0.662], ["O", 0.9773, 0.023, 0.7224], ["O", 0.1519, 0.9855, 0.7672], ["O", 0.4516, 0.8465, 0.6943], ["Zn", 0.1858, 0.5307, 0.9464], ["O", 0.1572, 0.8327, 0.6126], ["O", 0.1001, 0.9233, 0.8843], ["O", 0.8288, 0.174, 0.6151], ["O", 0.3162, 0.2731, 0.7335], ["Zn", 0.3525, 0.2242, 0.6953], ["O", 0.8491, 0.7767, 0.8559], ["O", 0.3264, 0.2114, 0.8657], ["Zn", 0.8298, 0.844, 0.9478], ["O", 0.1759, 0.3488, 0.9643], ["Zn", 0.5222, 0.4601, 0.8813], ["O", 0.1698, 0.6724, 0.6578], ["Zn", 0.6758, 0.4865, 0.9413], ["O", 0.8305, 0.6579, 0.6145], ["Zn", 0.0079, 0.0459, 0.6809], ["Zn", 0.2036, 0.2701, 0.8462], ["Zn", 0.1588, 0.0066, 0.6366], ["Al", 0.0268, 0.9295, 0.8511], ["Zn", 0.7185, 0.0248, 0.6435], ["Zn", 0.4992, 0.1591, 0.6344], ["Zn", 0.1589, 0.8287, 0.6816], ["O", 0.197, 0.1635, 0.6671], ["Zn", 0.7083, 0.7939, 0.7768], ["Zn", 0.7902, 0.2783, 0.8407], ["O", 0.8325, 0.6706, 0.9644], ["O", 0.1587, 0.8294, 0.9649], ["Zn", 0.355, 0.3239, 0.9429], ["O", 0.5877, 0.4576, 0.8415], ["O", 0.955, 0.2953, 0.9127], ["O", 0.1758, 0.3447, 0.6146], ["O", 0.5379, 0.3527, 0.9113], ["Zn", 0.5896, 0.5612, 0.7447], ["O", 0.6289, 0.401, 0.749], ["O", 0.6642, 0.8364, 0.9659], ["Zn", 0.1244, 0.5187, 0.8306], ["O", 0.4645, 0.5818, 0.7185], ["Zn", 0.1191, 0.1462, 0.7516], ["O", 0.3482, 0.0218, 0.9084], ["O", 0.1431, 0.8161, 0.7219], ["O", 0.4705, 0.089, 0.7654], ["O", 0.5083, 0.4886, 0.9634], ["O", 0.3566, 0.676, 0.6123], ["Zn", 0.9914, 0.6594, 0.6375], ["Zn", 0.3033, 0.05, 0.7976], ["O", 0.6613, 0.3354, 0.6142], ["O", 0.6502, 0.8259, 0.615], ["Zn", 0.3297, 0.9967, 0.9495], ["Zn", 0.8236, 0.3295, 0.6361], ["O", 0.3445, 0.6767, 0.9655], ["O", 0.4052, 0.989, 0.8239], ["O", 0.1967, 0.2017, 0.9172], ["O", 0.7985, 0.71, 0.7477], ["Zn", 0.9616, 0.4897, 0.6951], ["O", 0.7651, 0.18, 0.7348], ["Zn", 0.8221, 0.5444, 0.7636], ["Al", 0.5099, 0.6541, 0.6319], ["Zn", 0.9783, 0.8469, 0.7319], ["O", 0.0275, 0.0932, 0.8456], ["Zn", 0.3941, 0.7023, 0.7919], ["O", 0.4955, 0.9928, 0.6125], ["O", 0.1424, 0.6315, 0.9158], ["O", 0.2808, 0.4662, 0.8343], ["Zn", 0.8203, 0.1087, 0.8943], ["O", 0.8079, 0.9879, 0.6753], ["O", 0.6499, 0.6643, 0.6561], ["O", 0.8513, 0.4789, 0.6632]]}, "definitions": "The barrier for holes is the channel's valence edge less the insulator's, and that for electrons is the insulator's conduction edge less the channel's. By our own rule, the glass's valence edge passes over one filled level for every 20 anions, which in oxides usually puts it 0.2 to 0.7 eV under the highest, and with nitrogen can put it further. Its conduction edge passes over up to as many empty levels that are spread over fewer than ten atoms.", "run_times": ["r²SCAN and HSE06 on the channel's crystal (8 atoms): 8 s on 16 vCPUs (Intel Xeon).", "melt, quench and vibrations of the glass with PET-MAD, 6 runs (131 atoms): 2,830 to 7,394 s each on 4 vCPUs (AMD EPYC).", "r²SCAN relaxation of the glass in the DFT code, 6 runs (131 atoms): 247 to 919 s each on 16 vCPUs (AMD EPYC).", "levels of the glass in the DFT code, once with HSE06 and twice with dielectric-dependent PBE0, 6 runs (131 atoms): 426 to 666 s each on 16 vCPUs (AMD EPYC).", "melt and quench of the insulator on the channel with PET-MAD, 10 runs (309 atoms): 797 to 2,002 s each on 16 vCPUs (AMD EPYC, Intel Xeon).", "r²SCAN relaxation of the stack in the DFT code, 10 runs (405 atoms): 226 to 1,114 s each on 16 vCPUs (AMD EPYC, Intel Xeon)."]}